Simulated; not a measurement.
{"formula": "NbPd2Ag", "space_group": "P4/mmm", "property": "relaxed structure and formation energy", "method": {"name": "r²SCAN", "program": "dft", "known_error": "On alloys and other crystals with few anions or none in our tests, it missed measured formation enthalpies by 0.05 eV per atom and volumes by 1.5% on average. Its competing phases and elements may have used any of our builds. Put on one zero, their energies agreed within 0.13 meV per atom in nine of ten, but about one magnetic run in fifty ended in another state."}, "notes": ["A learned potential took the relaxation's first steps, and DFT finished it. No distortion of lower symmetry was looked for, except any that an order of spins or orbitals brings, so the crystal may be unstable against one.", "The hull is built from a list of measured and predicted phases of these elements, in the same method. Most of those were relaxed by a learned potential and then loosely by DFT, which in a few left the potential's cell as it was.", "In our tests the cohesive energies of 22 transition metals missed by 0.4 eV per atom on average, and a compound carries its elements' errors in proportion.", "The states at the Fermi level are averaged over about 0.1 eV.", "The formation energy is relative to bcc Nb, fcc Pd (ferromagnetic in r²SCAN, unlike the real metal; the moments lower that metal by about 10 meV per Pd atom) and fcc Ag.", "Our list of phases has no other structure of this formula, so none was compared."], "values": {"formation_energy_eV_per_atom": -0.242, "energy_above_hull_meV_per_atom": 86, "cohesive_energy_eV_per_atom": 4.62, "band_gap_eV": 0.0, "states_at_fermi_level_per_eV_per_atom": 0.56, "unenhanced_sommerfeld_coefficient_mJ_per_K2_per_mol_of_atoms": 1.33, "density_g_per_cm3": 10.64, "volume_Å3_per_atom": 16.14, "magnetic_order": "none", "dimensions_of_bonding": 3, "is_polar": false, "nearest_neighbours_Å": {"Nb–Pd": 2.78, "Ag–Ag": 2.86}, "neighbours": {"Nb": "8 Pd at 2.78 Å and 4 Nb at 2.86 Å [cuboctahedron]", "Pd": "4 Nb at 2.78 Å, 4 Pd at 2.86 Å and 4 Ag at 2.87 Å [cuboctahedron]", "Ag": "4 Ag at 2.86 Å and 8 Pd at 2.87 Å [cuboctahedron]"}, "shortest_distances_of_other_pairs_Å": {"Nb–Ag": 3.95}, "lowest_mixture_of_other_formulas": [{"formula": "NbPd2", "space_group": "Immm", "share_of_atoms": 0.75, "formation_energy_eV_per_atom": -0.436, "structure_is_from": "the Materials Project"}, {"formula": "Ag", "share_of_atoms": 0.25}], "energy_above_that_mixture_meV_per_atom": 86}, "structure": {"cell": {"a": 2.86, "c": 7.898}, "sites": [["Nb", "1a", 0, 0, 0], ["Pd", "2h", 0.5, 0.5, 0.2421], ["Ag", "1b", 0, 0, 0.5]], "relaxed_in": "r²SCAN", "before_relaxation": {"source": "a calculated one from the Alexandria database", "space_group": "P4/mmm", "cell": {"a": 2.902, "c": 7.883}, "sites": [["Nb", "1a", 0, 0, 0], ["Pd", "2h", 0.5, 0.5, 0.2417], ["Ag", "1b", 0, 0, 0.5]]}}, "notes_on_the_results": {"notes": ["No lower state came from starting with parallel or opposed spins."]}, "run_times": {"relaxation_and_ground_state": ["The learned potential PET-MAD, first guess at the structure, which DFT may not use (4 atoms): 12 s on 4 vCPUs (Intel Xeon).", "r²SCAN single point, 10 runs: from 4 s (4 atoms, 128 k-points, spin-polarised) to 19 s (8 atoms, 288 k-points, spin-polarised, light settings) on 4 vCPUs (AMD EPYC), summing to 1.7 min.", "r²SCAN relaxation (4 atoms, 588 k-points, 5 steps): 13 s on 4 vCPUs (AMD EPYC).", "r²SCAN relaxation (4 atoms, 3,240 k-points, 6 steps): 9 s on 16 vCPUs (AMD EPYC).", "r²SCAN single point with band energies (4 atoms, 726 k-points, bands at 288 k-points): 11 s on 4 vCPUs (AMD EPYC).", "Together these used 12 vCPU-minutes."]}}